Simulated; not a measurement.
{"material": "amorphous SiO₂/largely crystalline HfO₂ with an oxide layer of 75% Al and 25% V", "family": "dipole layers between amorphous silica and largely crystalline hafnia", "design": {"dopant": "V", "codopant": "Al", "share": 75}, "added_cations_1e14_per_cm2": {"Al": 5.44, "V": 1.81}, "method": "Learned potentials made this structure. NEP89 quenched the two films, and PET-MAD relaxed them, and then, with every mass set to 25 u, melted the middle of the stack at 5000 K, held it at 3200 K for 4.5 ps, cooled it to 1400 K in 9 ps and then to 100 K, and relaxed it. r²SCAN at 500 eV (PAW, Γ point, dipole correction) then relaxed it for up to 12 steps, towards 0.12 eV/Å. Atoms tagged 0 stayed where the potentials put them, and those tagged 2 moved as one body. The undoped stacks' and crystalline oxides' values were calculated beforehand in the DFT code, with the same PAW files. A threshold shift is the vacuum step of a blank, which is the same stack with a layer of HfO₂, less this stack's.", "check_against_measurements": "This method missed its check: for six elements, differences between mean shifts were 0.32 V off, where 0.25 was allowed and predicting no change gives 0.44. That supports a large change's direction, and not its size. The other quantities are unchecked. Measured with Al alone, in other stacks: +40 mV for each 10¹⁴/cm² (Suarez-Segovia et al., IEEE Electron Device Letters), and +0.12 V for 0.56 nm of its oxide (Zheng et al., IEEE Transactions on Electron Devices, 2022). No measured shift was compared for V.", "limits": "There is no silicon channel, gate metal or fixed charge, and the layer was put at the interface by hand. The potentials have no explicit long-range electrostatics. PET-MAD's energies favour large dipoles more than r²SCAN's do, so it probably exaggerates differences between layers. The slab's free faces can set its gap. The melt's height is fixed by an assumed volume for each oxide, which the added thickness mostly repeats.", "note": "This is one small glass. Its step scatters from glass to glass by 0.6 to 1.2 V, depending on the layer, so only the mean of many is a prediction. A state's shares are as the DFT code divides it among the atoms, and another division would give other shares.", "zero_of_the_shifts": "The blank only adds HfO₂ to HfO₂, which should shift nothing, yet its vacuum step lies 0.26 ± 0.05 V from that of the stack with no layer, for an unknown cause. So the zero of these shifts is unsure by about that much, and those from the blank were mostly more negative than the measured ones.", "threshold_shift_of_all_cells_V": {"mean": 0.284, "standard_error": 0.077, "cells": 127, "mean_from_the_stack_with_no_layer": 0.555}, "r2SCAN": {"vacuum_step_hafnia_less_silica_eV": -1.763, "slab_gap_eV": 2.327, "highest_filled_state_shares": {"Si": 0.0, "O": 0.93, "Hf": 0.04, "Al": 0.02, "V": 0.0}, "lowest_empty_state_shares": {"Si": 0.0, "O": 0.27, "Hf": 0.01, "Al": 0.01, "V": 0.71}, "threshold_shift_V": -0.639, "largest_force_left_eV_per_angstrom": 1.753, "dopants": {"Al": {"effective_coordination_number": 3.89, "oxygen_bond_angstrom": 1.769, "share_of_its_oxygens_on_Si": 0.5, "share_of_its_oxygens_on_Hf": 0.25}, "V": {"effective_coordination_number": 3.84, "oxygen_bond_angstrom": 1.734, "share_of_its_oxygens_on_Si": 0.12, "share_of_its_oxygens_on_Hf": 0.62}}, "Si_O_Si_bridges": 43, "oxygens_on_one_Si": 10, "O_O_bonds": 0}, "structure_from_the_learned_potentials": {"cell_angstrom": [10.5, 10.5, 29.0], "elements": "Si O O O O O Si Si Si O O Si O O O O Si O Si O O Si Si O O O Si O O Si O O Si Si O Si O Si O O Si Si Si O O O O O Si O O O O O O O O O Si O O O Si O Si O Si O O O Si O Hf Hf Hf O O O O O O O O O O O O Hf Hf Hf O O Hf Hf Hf O Hf Hf O Hf Hf O O O O O Hf O O O Hf Hf O Hf O O O Hf O Hf O O O O O O O O Hf O O O O O O Hf Hf Hf O Hf O O O O O Al V O Al O O Al V O Al O O O Al O O Al O O O O", "tags": "1110001011101001010110000001010001111000110010010101001010110110100101012222112221122111111211222121212111221111211122122111122222122121222111221111111111111111111111", "positions_angstrom": [[9.944, 5.849, 11.238], [8.862, 5.5, 10.07], [4.13, 10.086, 10.058], [1.648, 9.165, 5.757], [3.771, 7.743, 5.379], [7.476, 1.032, 6.02], [4.268, 2.754, 12.796], [8.667, 5.42, 8.433], [7.791, 9.933, 15.613], [0.804, 10.089, 12.949], [6.427, 3.895, 10.866], [5.131, 8.196, 6.166], [9.553, 8.988, 11.577], [7.151, 5.95, 8.313], [3.136, 3.356, 7.322], [5.748, 6.541, 11.369], [9.757, 3.975, 6.411], [6.994, 5.353, 13.334], [4.71, 3.02, 7.294], [4.137, 2.591, 11.181], [1.995, 4.31, 9.522], [0.182, 9.459, 6.373], [2.316, 7.725, 6.075], [6.136, 0.165, 8.042], [9.752, 8.157, 6.036], [8.655, 4.036, 7.599], [6.038, 0.501, 6.482], [1.687, 9.478, 10.552], [9.465, 2.635, 5.605], [1.61, 5.106, 10.889], [4.958, 1.707, 6.356], [1.26, 6.576, 5.656], [10.224, 6.617, 6.22], [3.188, 8.958, 10.848], [2.904, 2.742, 13.596], [5.53, 2.583, 10.353], [8.98, 9.084, 14.274], [5.891, 5.716, 7.324], [1.317, 1.88, 8.624], [0.708, 3.971, 7.128], [5.723, 10.296, 9.605], [6.072, 5.046, 11.965], [0.189, 0.71, 8.782], [9.818, 6.382, 7.792], [7.331, 8.095, 12.623], [0.458, 9.828, 7.949], [9.933, 0.17, 5.657], [6.248, 1.124, 10.429], [9.016, 1.282, 6.373], [2.759, 5.434, 11.947], [6.062, 6.858, 6.15], [10.339, 0.579, 10.361], [9.345, 1.273, 7.994], [4.539, 5.926, 8.216], [3.57, 7.594, 10.05], [2.402, 7.455, 7.685], [9.466, 6.676, 12.574], [9.585, 5.311, 5.482], [0.363, 9.919, 11.373], [0.782, 6.519, 10.542], [4.741, 8.423, 7.737], [5.119, 9.176, 12.353], [8.891, 8.195, 12.827], [5.104, 2.772, 8.839], [6.131, 8.163, 11.582], [5.697, 9.625, 5.66], [1.774, 3.389, 8.193], [0.257, 4.465, 11.624], [5.662, 4.224, 6.724], [4.928, 4.285, 12.889], [3.788, 7.325, 8.492], [6.444, 8.912, 10.155], [4.491, 4.452, 23.181], [7.991, 9.705, 23.199], [6.24, 1.788, 22.084], [7.991, 0.673, 21.807], [2.708, 7.301, 19.928], [6.515, 10.166, 14.708], [6.242, 8.41, 23.568], [4.492, 3.199, 21.596], [7.994, 8.454, 21.614], [4.553, 6.495, 14.091], [4.543, 7.273, 18.035], [6.238, 5.6, 23.614], [6.237, 0.354, 23.62], [2.024, 7.263, 14.469], [3.344, 10.384, 14.216], [4.469, 8.71, 19.459], [2.732, 0.895, 18.242], [6.281, 6.048, 18.228], [2.829, 4.577, 19.735], [4.491, 0.672, 21.799], [9.555, 6.002, 18.095], [0.935, 3.607, 19.529], [4.49, 9.706, 23.196], [0.99, 0.673, 21.8], [0.99, 4.454, 23.187], [7.988, 3.382, 19.453], [4.493, 8.452, 21.613], [6.183, 0.76, 18.24], [7.989, 4.452, 23.185], [10.073, 6.728, 16.343], [2.741, 0.356, 23.617], [6.27, 4.609, 19.743], [6.315, 9.842, 19.651], [9.633, 4.545, 19.74], [2.742, 7.042, 22.094], [9.737, 3.16, 23.56], [9.733, 2.024, 19.892], [1.073, 10.278, 17.908], [4.573, 3.48, 19.59], [1.061, 8.731, 19.324], [9.744, 8.412, 23.57], [7.974, 8.625, 19.497], [7.947, 4.745, 17.862], [9.122, 0.334, 15.944], [7.991, 5.928, 21.801], [9.74, 1.791, 22.088], [7.893, 7.303, 18.038], [9.742, 7.043, 22.095], [2.742, 5.601, 23.614], [2.724, 9.835, 19.732], [9.545, 9.859, 19.216], [9.853, 7.357, 19.773], [2.82, 2.044, 19.906], [2.742, 3.161, 23.552], [0.986, 3.2, 21.603], [9.742, 0.356, 23.621], [2.741, 1.789, 22.083], [7.99, 3.2, 21.599], [4.675, 2.288, 17.944], [9.74, 5.601, 23.614], [0.992, 5.925, 21.8], [0.956, 5.191, 18.209], [0.991, 8.451, 21.613], [9.877, 0.997, 18.042], [0.991, 9.707, 23.195], [6.241, 7.043, 22.093], [6.24, 3.158, 23.554], [2.828, 6.02, 18.269], [6.218, 2.021, 19.949], [2.856, 8.296, 12.382], [4.492, 5.925, 21.796], [2.741, 8.413, 23.567], [0.73, 1.409, 14.856], [2.117, 9.092, 13.885], [3.918, 3.505, 16.491], [7.244, 9.77, 17.152], [0.997, 7.604, 15.941], [3.093, 1.906, 16.254], [0.964, 2.291, 18.009], [2.407, 1.465, 14.651], [5.744, 5.41, 14.608], [6.325, 6.061, 16.01], [3.024, 6.635, 13.155], [1.687, 7.675, 17.624], [7.952, 1.871, 17.992], [5.168, 3.805, 15.382], [5.11, 10.419, 13.653], [6.223, 7.307, 19.965], [4.42, 10.221, 17.956], [10.393, 10.432, 14.69], [2.754, 4.65, 16.315], [4.571, 4.739, 17.87], [5.278, 1.609, 13.287], [1.015, 9.252, 15.333]]}, "structure_after_r2SCAN": {"cell_angstrom": [10.5, 10.5, 29.0], "elements": "Si O O O O O Si Si Si O O Si O O O O Si O Si O O Si Si O O O Si O O Si O O Si Si O Si O Si O O Si Si Si O O O O O Si O O O O O O O O O Si O O O Si O Si O Si O O O Si O Hf Hf Hf O O O O O O O O O O O O Hf Hf Hf O O Hf Hf Hf O Hf Hf O Hf Hf O O O O O Hf O O O Hf Hf O Hf O O O Hf O Hf O O O O O O O O Hf O O O O O O Hf Hf Hf O Hf O O O O O Al V O Al O O Al V O Al O O O Al O O Al O O O O", "tags": "1110001011101001010110000001010001111000110010010101001010110110100101012222112221122111111211222121212111221111211122122111122222122121222111221111111111111111111111", "positions_angstrom": [[10.138, 5.675, 11.162], [8.97, 5.396, 10.057], [4.245, 10.106, 10.101], [1.648, 9.165, 5.757], [3.771, 7.743, 5.379], [7.476, 1.032, 6.02], [4.514, 2.689, 12.793], [8.667, 5.42, 8.433], [8.31, 9.61, 15.178], [1.209, 10.678, 12.869], [6.532, 3.861, 10.7], [5.131, 8.196, 6.166], [10.06, 8.995, 12.038], [7.151, 5.95, 8.313], [3.136, 3.356, 7.322], [5.741, 6.51, 11.342], [9.757, 3.975, 6.411], [7.409, 5.222, 12.953], [4.71, 3.02, 7.294], [4.277, 2.522, 11.2], [2.167, 4.275, 9.499], [0.182, 9.459, 6.373], [2.316, 7.725, 6.075], [6.136, 0.165, 8.042], [9.752, 8.157, 6.036], [8.655, 4.036, 7.599], [6.038, 0.501, 6.482], [1.774, 9.56, 10.555], [9.465, 2.635, 5.605], [1.847, 5.08, 10.875], [4.958, 1.707, 6.356], [1.26, 6.576, 5.656], [10.224, 6.617, 6.22], [3.25, 8.996, 10.757], [3.184, 2.629, 13.665], [5.626, 2.535, 10.301], [8.854, 8.27, 14.402], [5.891, 5.716, 7.324], [1.317, 1.88, 8.624], [0.708, 3.971, 7.128], [5.814, 10.278, 9.587], [6.221, 4.992, 11.811], [0.189, 0.71, 8.782], [9.818, 6.382, 7.792], [7.791, 7.854, 12.042], [0.458, 9.828, 7.949], [9.933, 0.17, 5.657], [6.378, 1.096, 10.39], [9.016, 1.282, 6.373], [3.003, 5.485, 11.911], [6.062, 6.858, 6.15], [10.331, 0.528, 10.36], [9.345, 1.273, 7.994], [4.539, 5.926, 8.216], [3.578, 7.603, 10.026], [2.402, 7.455, 7.685], [9.784, 6.437, 12.541], [9.585, 5.311, 5.482], [0.563, 10.11, 11.482], [0.939, 6.417, 10.469], [4.741, 8.423, 7.737], [5.551, 9.089, 12.421], [9.162, 7.896, 12.844], [5.104, 2.772, 8.839], [6.356, 8.098, 11.455], [5.697, 9.625, 5.66], [1.774, 3.389, 8.193], [0.517, 4.336, 11.548], [5.662, 4.224, 6.724], [5.168, 4.228, 12.836], [3.788, 7.325, 8.492], [6.499, 8.856, 10.011], [5.797, 4.34, 22.908], [9.297, 9.593, 22.926], [7.547, 1.676, 21.811], [9.297, 0.561, 21.534], [3.948, 7.212, 19.625], [6.772, 9.965, 14.759], [7.549, 8.298, 23.295], [5.798, 3.087, 21.323], [9.301, 8.342, 21.341], [5.218, 6.442, 14.022], [5.774, 7.184, 17.764], [7.545, 5.488, 23.34], [7.544, 0.242, 23.347], [2.898, 7.336, 14.461], [3.764, 10.325, 14.292], [5.773, 8.606, 19.198], [4.093, 0.789, 18.085], [7.525, 5.945, 17.952], [4.131, 4.514, 19.451], [5.797, 0.56, 21.526], [10.759, 5.844, 17.885], [2.232, 3.571, 19.321], [5.796, 9.594, 22.923], [2.297, 0.561, 21.527], [2.297, 4.342, 22.913], [9.258, 3.232, 19.164], [5.799, 8.34, 21.339], [7.512, 0.62, 17.941], [9.296, 4.34, 22.911], [11.12, 6.323, 16.049], [4.047, 0.244, 23.344], [7.55, 4.524, 19.483], [7.645, 9.758, 19.398], [10.872, 4.421, 19.499], [4.049, 6.93, 21.82], [11.044, 3.048, 23.286], [11.07, 1.92, 19.613], [2.44, 10.227, 17.667], [5.871, 3.39, 19.326], [2.303, 8.664, 19.082], [11.05, 8.301, 23.296], [9.276, 8.521, 19.221], [9.168, 4.593, 17.597], [9.351, 0.336, 14.82], [9.298, 5.816, 21.528], [11.046, 1.679, 21.815], [9.146, 7.175, 17.783], [11.048, 6.931, 21.821], [4.049, 5.489, 23.341], [4.017, 9.722, 19.507], [10.832, 9.746, 18.795], [11.104, 7.271, 19.552], [4.192, 1.958, 19.709], [4.048, 3.049, 23.279], [2.292, 3.088, 21.329], [11.048, 0.244, 23.348], [4.047, 1.677, 21.809], [9.296, 3.088, 21.326], [5.941, 2.164, 17.684], [11.047, 5.489, 23.341], [2.299, 5.813, 21.527], [2.199, 5.128, 18.008], [2.297, 8.339, 21.339], [11.308, 0.996, 17.746], [2.297, 9.595, 22.922], [7.548, 6.931, 21.819], [7.546, 3.046, 23.28], [4.045, 5.95, 17.983], [7.54, 1.928, 19.662], [3.176, 8.365, 12.292], [5.798, 5.813, 21.522], [4.047, 8.301, 23.293], [1.418, 1.208, 15.503], [2.674, 9.03, 13.86], [5.123, 3.366, 16.303], [8.362, 9.59, 16.859], [1.763, 7.542, 15.781], [4.245, 1.781, 16.091], [2.391, 2.27, 17.867], [3.034, 1.415, 14.874], [6.471, 5.366, 14.441], [7.35, 5.988, 15.686], [3.673, 6.632, 13.028], [2.679, 7.603, 17.351], [9.32, 1.698, 17.692], [6.281, 3.63, 15.111], [5.512, 10.355, 13.652], [7.488, 7.211, 19.678], [5.728, 10.106, 17.749], [10.997, 10.656, 14.462], [3.971, 4.526, 16.114], [5.825, 4.637, 17.601], [5.557, 1.548, 13.239], [1.234, 9.093, 14.948]]}, "run_times": ["melt and quench of 2 cells with the learned potential PET-MAD, 64 runs (166 atoms): 2,394 to 5,449 s each on 4 vCPUs (AMD EPYC, Intel Xeon).", "r²SCAN relaxation, 128 runs (166 atoms): 111 to 646 s each on 16 vCPUs (AMD EPYC, Intel Xeon).", "HSE06 single point, 4 runs (166 atoms): 408 to 1,117 s each on 16 vCPUs (AMD EPYC, Intel Xeon)."]}